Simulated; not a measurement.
{"formula": "Sr2YTaO6", "space_group": "I4/m", "property": "electric field gradients and quadrupole couplings", "method": {"name": "r²SCAN", "program": "dft", "known_error": "In our tests on 74 crystals, 83 quadrupole couplings of various elements lay typically 10% from the measured ones, and within 25% four times in five, though small ones can be far off."}, "notes": ["The gradients are for atoms at rest. Vzz is the tensor's principal value of largest size. A coupling is the size of eQVzz/h, for the isotope's tabulated quadrupole moment Q (Stone, IAEA, INDC(NDS)-0833, 2021). A site's number counts its element's sites in the structure's order.", "Spin–orbit coupling is left out, which can move the gradients at and beside Ta. In our tests it moved some heavy elements' by next to nothing, and Bi's in Bi₂Se₃ by over half.", "The remaining notes are on the crystal's structure and ground state.", "A real form can lie above another if it is made at high pressure or temperature. DFT can also misrank two forms, as r²SCAN puts rutile above anatase, and hcp Co above bcc.", "In a wide-gap oxide of Ti, V, Nb, Ta, Mo or W, the gap in r²SCAN is typically 0 to 15% below the measured edge of absorption, by our tests."], "values": {"sites": {"Sr": {"Vzz_1e21_V_per_m2": -8.21, "asymmetry": 0.0, "isotope": "87Sr", "quadrupole_coupling_size_MHz": 60.5, "highest_NQR_line_MHz": 10.1}, "Y": {"Vzz_1e21_V_per_m2": -0.97, "asymmetry": 0.0}, "Ta": {"Vzz_1e21_V_per_m2": 1.3, "asymmetry": 0.0, "isotope": "181Ta", "quadrupole_coupling_size_MHz": 99.4, "highest_NQR_line_MHz": 21.3}, "O1": {"Vzz_1e21_V_per_m2": -1.57, "asymmetry": 0.0, "Vzz_axis": "along c (along its bonds to Ta and Y)", "isotope": "17O", "quadrupole_coupling_size_MHz": 0.969, "highest_NQR_line_MHz": 0.291}, "O2": {"Vzz_1e21_V_per_m2": 1.03, "asymmetry": 0.67, "Vzz_axis": "along c", "isotope": "17O", "quadrupole_coupling_size_MHz": 0.637, "highest_NQR_line_MHz": 0.178}}}, "structure": {"cell": {"a": 5.795, "c": 8.411}, "sites": [["Sr", "4d", 0, 0.5, 0.25], ["Y", "2a", 0, 0, 0], ["Ta", "2b", 0, 0, 0.5], ["O", "4e", 0, 0, 0.2633], ["O", "8h", 0.2029, 0.3278, 0]], "relaxed_in": "r²SCAN", "starting_structure": "a calculated one from the Materials Project"}, "ground_state": {"method": "r²SCAN", "program": "dft", "energy_above_hull_meV_per_atom": 16, "magnetic_order": "none"}, "notes_on_the_results": {"notes": ["By Löwdin's projections, O1's p orbital along the axis of Vzz holds 1.66 electrons, and the two across it 1.67 each on average; O2's p orbital along the axis of Vzz holds 1.66 electrons, and the two across it 1.67 each on average. These counts move charge from anions to cations, so they compare only between sites with like neighbours, and to about 0.03 electron. In our tests an imbalance of under 0.2 electron followed the gradient poorly.", "The remaining notes are on the crystal's structure and ground state.", "The crystal lies 16 meV per atom above another structure of this formula, a measured one (COD 2100266) in space group P2_1/c."]}, "run_times": {"this_property": ["r²SCAN single point with electric field gradients (10 atoms, 300 k-points): 9 s on 4 vCPUs (AMD EPYC).", "r²SCAN single point (10 atoms, 300 k-points): 14 s on 4 vCPUs (AMD EPYC).", "Together these used 92 vCPU-seconds."]}}